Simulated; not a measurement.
{"formula": "CaAuZn11", "space_group": "C2/m", "property": "Bader charges", "method": {"name": "r²SCAN, with Bader's analysis of the density", "program": "our DFT code", "known_error": "In our tests on over 100 crystals, our DFT code's and VASP's mean charges of an element differed by 0.01 e in the median, and by about 0.3 e at most, in perchlorates, where our DFT code's match a calculation with all the electrons."}, "notes": ["Sites are numbered by element in the order of the structure's list, and are given only where an element's atoms differ by 0.05 e or more.", "A Bader charge is not an oxidation state: in a salt it's usually smaller, and in an alloy it also counts how the atoms share the space.", "Our own script averages the atoms' charges, and gives any maximum of the density on a bond between two like atoms of a non-metal or metalloid to those atoms.", "Electrons between the atoms, as in an electride, count as an atom's unless the density has a maximum there.", "The values leave out spin–orbit coupling."], "structure": {"cell": {"a": 5.179, "b": 12.649, "c": 6.756, "beta": 112.3}, "sites": [["Ca", "2a", 0, 0, 0], ["Au", "2c", 0, 0, 0.5], ["Zn", "2d", 0, 0.5, 0.5], ["Zn", "4e", 0.25, 0.25, 0], ["Zn", "8j", 0.103, 0.3873, 0.2175], ["Zn", "8j", 0.1864, 0.1788, 0.3542]], "relaxed_in": "r²SCAN", "starting_structure": "a calculated one from the Alexandria database"}, "values": {"mean_charges_e": {"Ca": 1.37, "Au": -1.05, "Zn": -0.03}, "charges_of_unlike_sites_e": {"Zn1": 0.08, "Zn2": -0.15, "Zn3": -0.05, "Zn4": 0.03}, "mean_basin_volumes_Å3": {"Ca": 13.8, "Au": 22.1, "Zn": 15.3}}, "ground_state": {"method": "r²SCAN", "program": "our DFT code", "energy_above_hull_meV_per_atom": 52, "magnetic_order": "none"}, "run_times": {"this_property": ["Our DFT code, r²SCAN single point with Bader charges (13 atoms, 450 k-points): 27 s on 16 vCPUs (AMD EPYC)."]}}